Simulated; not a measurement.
{"formula": "Ba2CuHgO4", "space_group": "P4/mmm", "property": "magnetic ordering temperature, exchange couplings and magnons", "method": {"name": "r²SCAN linear response, with a classical Monte Carlo", "program": "The DFT code and UppASD 6.0.2"}, "notes": ["The spins are turned slightly, with all the electrons free to relax, and the energy is mapped on E = −Σ J e·e over pairs of unit vectors, so a positive J favours parallel spins.", "The magnons are from linear spin-wave theory without anisotropy.", "The response leaves out the U with which the crystal was relaxed.", "The Curie–Weiss temperature is much rougher than an ordering temperature, and can have the wrong sign where couplings compete.", "A coupling's neighbours are the number of such pairs that an atom of its first site has, on average.", "With the same couplings, quantum spins S would have mean-field and Curie–Weiss temperatures (S + 1)/S times as large as these classical ones.", "The values leave out spin–orbit coupling.", "The remaining notes are on the crystal's structure and ground state.", "In our tests on ten oxides and oxychlorides of divalent Cu, the gap in r²SCAN with a U missed measured ones by 0.4 eV on average, and was from 1.0 too narrow to 0.4 too wide.", "r²SCAN+U can choose the wrong magnetic order, or give one to a crystal that really has none."], "caution": "Some of these results are doubtful; see the notes after them.", "structure": {"cell": {"a": 3.9, "c": 9.603}, "sites": [["Ba", "2g", 0, 0, 0.1956], ["Cu", "1c", 0.5, 0.5, 0], ["Hg", "1d", 0.5, 0.5, 0.5], ["O", "2f", 0, 0.5, 0], ["O", "2h", 0.5, 0.5, 0.2944]], "relaxed_in": "r²SCAN+U (U = 3 eV on Cu)", "starting_structure": "a calculated one from the Materials Project"}, "values": {"neel_temperature_K": 200, "mean_field_temperature_K": 411, "curie_weiss_temperature_K": -335, "model_keeps_the_order": true, "magnon_bandwidth_meV": 521, "fastest_magnon_speed_km_per_s": 160, "slowest_magnon_speed_km_per_s": 14, "mean_spins_with_what_they_induce_μB": {"Cu": 0.6}, "chief_couplings": [{"pair": "Cu–Cu", "distance_Å": 3.9, "neighbours": 4, "spins": "opposed", "J_meV": -21.0}, {"pair": "Cu–Cu", "distance_Å": 5.52, "neighbours": 4, "spins": "parallel", "J_meV": 7.7}, {"pair": "Cu–Cu", "distance_Å": 7.8, "neighbours": 4, "spins": "parallel", "J_meV": -6.2}, {"pair": "Cu–Cu", "distance_Å": 8.72, "neighbours": 8, "spins": "opposed", "J_meV": -1.8}, {"pair": "Cu–Cu", "distance_Å": 9.6, "neighbours": 2, "spins": "opposed", "J_meV": -0.05}, {"pair": "Cu–Cu", "distance_Å": 11.03, "neighbours": 4, "spins": "parallel", "J_meV": 2.0}]}, "ground_state": {"method": "r²SCAN+U", "program": "dft", "energy_above_hull_meV_per_atom": 0, "magnetic_order": "antiferromagnetic"}, "notes_on_the_results": {"notes": ["In this calculation it is an insulator.", "All of one atom's couplings add up to: Cu +106 meV. In such a sum each counts as positive where it favours this order. The model fades them out between 7 and 14 Å, and each sum is of the faded ones, though the chief couplings are given whole. In the model, parallel spins lie 96 meV per spin above this order, with the structure held.", "In the model this order is stable against every small turn, so no spiral, canting or other order lies lower.", "In one direction its order has next to no stiffness, since its layers or chains are hardly coupled or since couplings cancel, and a lone layer or chain of such spins never quite orders. So the Monte Carlo's figure is only an estimate: the temperature at which the order spreads across the finite sample that was simulated, or across one of its layers. Whether and where the real crystal orders would depend on its anisotropy and on quantum fluctuations, which are left out.", "The response is on a k-mesh of 147 points, with a smearing of 0.05 eV.", "On Cu, r²SCAN's magnons are probably too high, as Sr₂CuO₂Cl₂'s are by nearly half."]}, "run_times": {"this_property": ["r²SCAN single point (16 atoms, 75 k-points, spin-polarised, light settings): 39 s on 4 vCPUs (AMD EPYC).", "r²SCAN single point with exchange couplings (16 atoms, 147 k-points, spin-polarised): 2.1 min on 16 vCPUs (Intel Xeon).", "UppASD, classical Heisenberg Monte Carlo temperature scan with the model's ground state and spin waves (2 spins and 78 couplings per cell, supercells of some thousands of spins): 2.3 min on 2 vCPUs (AMD EPYC).", "Together these used 41 vCPU-minutes."]}}